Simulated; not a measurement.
{"film": "Co", "face": "Co(0001)", "precursor": "Co(CH2CHCH2)(CO)3", "co_reactants": ["H2O2"], "about": "A calculated cycle of thermal atomic layer deposition (ALD), in growth on one face of the film itself, so it says nothing of nucleation on another material. Its values are calculated, and use a measurement only where they say so. The precursor and the process may never have been tried, and volatility wasn't calculated. * marks an adsorbed species, (g) a gas and (s) a solid. Formulas show which atoms are joined, and no multiple bonds.", "caveat": "In rev-vdW-DF2's tests of this slab with Cl, CO and an adatom, a finer k-mesh than the energies' moved an energy of adsorption by up to 0.02 eV (1.2%), a wider cell (where the site was the same) by 0.01 eV (0.7%), and more held layers by 0.02 eV (0.9%), where the percentages are of those energies' mean size. r²SCAN+rVV10 makes the clean slab a stronger magnet than rev-vdW-DF2 does (1.80 μB an atom against 1.67), and can stand apart on it: counted from CH₄ and H₂, it puts a C atom 0.67 eV higher, against at most 0.13 on the pure metals without spin.", "series": ["Thermal ALD on Co(0001) with H2O2, in which the metal's precursor changes", "Thermal ALD on Co(0001) from Co(CH2CHCH2)(CO)3, in which the co-reactant changes", "Thermal ALD from Co(CH2CHCH2)(CO)3 and H2O2, in which the film or its face changes"], "conditions": "Co(CH2CHCH2)(CO)3 at 10 Pa for 2 s, then H2O2 at 100 Pa for 10 s, each followed by 5 s in vacuum.", "method": {"slab": "The slab was cut from the crystal at rev-vdW-DF2's lattice (a = 2.478, c = 4.003 Å), and is 6.0 Å thick, with its lowest 50% of atoms held. It's a magnet in rev-vdW-DF2, with up to 1.7 μB on an atom, and the learned potentials that proposed its structures take no spin.", "dft": "Plane-wave PAW DFT in our DFT code. Each adsorbed fragment and each step was calculated alone on a slab about 11 to 14 Å wide. Learned potentials proposed poses and paths, and rev-vdW-DF2 gave the structures and the adsorbates' harmonic vibrations. r²SCAN+rVV10, optB88-vdW and RPBE are single points on those. optB88-vdW is close kin to rev-vdW-DF2, so their agreement shows little. RPBE has no dispersion, and can leave a molecule unbound on those structures, which acts as a false barrier to its landing, so its kinetics means little for bulky precursors.", "network": "The steps were listed by rule: the loss of each ligand, the scissions of small fragments, chosen transfers of H and of ligands, and the ways to volatile products. A step outside that list may be faster. A metal complex or silane that any of our cycles doses is taken only in the pose in which it lands, even where a step makes it on the face. Some have a form that is lower by 0.2 to about 2 eV, so such a step can be far too slow. A larger ligand breaks down only by the one or two routes that a rough search with the learned potential PET-MAD found easiest, and takes H in one order. That choice matters: for one Ru precursor, adding other cycles' carbon fragments cut the growth 7 to 600 times, and the precursor's own deposition thousands of times.", "rates": "Harmonic transition-state theory, on the adsorbates' own modes less a saddle's lowest, with those under 50 cm⁻¹ raised to that, and ideal gases with their full entropy. There's no tunnelling, and equivalent paths count once. Diffusion and a molecule's landing in its adsorbed state are assumed to have no barrier. An atom joins or leaves a solid, with no barrier, as a bare adatom. On a flat face a lone one usually lies well above the solid, so the last ligand may leave more easily at a real step or island. A metal atom can also do so with one of the face's O, as at a kink, and in a further run with one halogen. Either can give etching, which may or may not be real. Where DFT's layers of a compound film's own elements, or of Al or Zn, gather into islands, atoms also pass straight between those and the solids, which can speed etching as well as growth, though a step's values are a lone adatom's. Other atoms first have to leave theirs.", "simulation": "Our own mean-field rate equations, with 15 sites a nm² and nothing fitted to measurements, ran from the clean face for up to 100 cycles. Residues can go on building up for thousands, so even a growth that isn't marked as still changing may later fall, or stop. By-products never return, one with a metal, Si or B but no C or H leaves no faster than its vapour pressure in that functional allows (where it isn't also a reactant, and the calculated solids and 100 Pa of O2 can make it up; RPBE's is often many powers of ten above the others', and can give false etching), and the face keeps its structure. In a cycle, residues stay on top and block the face, and a solid that their chemical potentials favour is only noted. The precursor was also run by itself, on the steps that all its cycles on this face share, and once more with its metal's carbides, nitrides, oxides and phosphides free to grow and one atomic layer of the film within reach. Any carbon of its own can also become graphite, with no barrier, in a third such run, and in no other. In those three its own O, and its N except on a nitride, are crowded as its other fragments are. No other solid has a surface of its own, so the model can miss the growth of an oxide that ends a real window. The cycles ended sooner only where they repeated exactly, or were very slow to integrate. Any others are marked as still changing if their deposit varied by over 5% plus 0.005 atoms a nm² in the last 30, unless they swing. A swing's mean can depend on the time steps. Bare foreign adatoms that are under 1e-20 a site name no solid, unless the face also holds islands of them, or bare carbon chains.", "crowding": "A fragment's binding weakens as in DFT's layers of it, or of one with the same two or more atoms other than H, and steeply beyond the densest, which a small cell can make too sharp for a large ligand. Any other, and NH3, is raised by the layer's spreading pressure times its van der Waals footprint, and if it's volatile by at most its binding. Any attraction in DFT's layers is left out, unless single atoms gather into islands. A gas with a calculated vapour pressure counts as volatile above 1e-4 Pa, a sharp switch that can itself start or stop the growth. Only this cycle's own layers lend their curves, so another cycle on this face may crowd the same fragment differently. A molecule that may lie on top of the layer takes almost no room, so one that evaporates slowly can pile up past a layer. A metal complex's saddle is raised as its reactants are, and any other by the mean of its two sides. There are no hydrogen bonds between unlike species, so NH3 and H2O are hindered too much. In 5678 of our rev-vdW-DF2 calculations of a fragment or a saddle in a layer of another, made after this rule was chosen, the mean rise was 0.52 eV, and 0.80 eV by this rule, whose mean error was 0.50 eV (77% of the rises' mean size). 40% of those layers were of O, CO, Cl or F, and 75% on pure metals. A full layer can jam, since a step's products need their whole size in it, which can give a false lack of growth. Growth can be very sensitive to those sizes: making one residue 7% smaller cut one cycle's a hundredfold, and giving fragments that differ only in H their own sizes, in place of one, moved some onsets by over 200 K, in several functionals alike. The model also assumes that H crowds only H, that bare metal atoms crowd only each other, that a co-reactant's own O, N, halogen, Si, B, Al or Zn species crowd only each other (but for O beside a halide or oxide precursor), and that all the rest crowd each other. In DFT's layers those groups do crowd each other. The assumption stands in for a real layer's defects and for reactions on top of it, so the groups' amounts can add up to more than a real face holds. One further run has a single group. Where a layer was calculated in two cells, and its lone fragment binds more strongly in the wider one than in the narrower, that gain is left out, as is any smaller repulsion."}, "checks_against_measurements": ["This model missed our pass mark against published processes (70% of each outcome right, and temperatures within 50 K, better than guessing their median and 75% in order). So did an earlier version, whose cases guided its changes. It ran at its own doses, on flat faces, and is fitted to no case, but wasn't built blind to any. Growth counted, self-limited or not, at any temperature that the paper tried, unless one foreign solid stayed favoured. The figures are rev-vdW-DF2's. Its new cases are too few for a pass. Of 6 processes that grew the metal, it grew it in 3, but all of those are just old cases with one more dose. In 6 that grew an oxide or a nitride, it grew no metal, but nothing else either. For 7 precursors, its temperatures of decomposition were a mean 219 K from the published ones (42% of the absolute temperature; +162 K with its sign), or 120 K (23%; +40 K) if their carbon can become graphite, against 85 K for guessing their median. Many of the published ones are only upper bounds, and one is disputed. On the old cases, which are no test of the changes, it grew the metal in 19 of the 24 that did (RPBE in 4, and rev-vdW-DF2 in 2 if every adsorbate crowds every other), and wrongly in 3 of the 11 that didn't. It was off by 78 K (16%; +58 K) in 18 lowest reported temperatures of growth, against 47 K for guessing, and by 267 K (50%; +255 K) in 8 of decomposition, or 126 K (24%; +37 K) with graphite, against 86 K. Temperatures outside 50 to 650 °C count as those ends, and without graphite 9 of the 15 precursors didn't decompose below 650 °C. Most of the processes that grew the metal burn the ligands of Ru, Rh or Ir, and none confirms the model's growth from a chloride, or of a silicide or an aluminide.", "The model also missed our pass mark on published processes for Co, Cu, Ni, Pt, W and four nitrides, with no silicide or aluminide among them. They were listed beforehand, but the model was then changed after runs on closely related cycles, and a few weren't calculated. In rev-vdW-DF2 it grew the metal in 13 of 15 that did (7 if every adsorbate crowds every other, and 4 in RPBE), though two of those were only a Cu precursor's own decomposition. The count stayed at 13 until more of nitrogen's steps were added, which made it 14, but that came after these results had been seen, so the gain is no test. It grew the metal in just 2 of 12 more that had been set aside as poorer tests. It grew a conducting nitride in 2 of 10 that did, and only from 450 °C. Of 28 that gave an oxide, another nitride or nothing, it wrongly grew the conductor in 11 (4 with that crowding), and nothing in 14. With O₂ or O₃ as the only co-reactant, all 12 processes of Co, Cu, Ni and W really gave oxides, but it gave the metal in 7. It was off by a mean 122 K (23% of the absolute temperature; +89 K with its sign) in 11 lowest reported temperatures of growth, most of all on the nitrides, against 79 K for guessing their median. In 11 temperatures of decomposition, many only bounds and none on Cu or Ni, it was off by 264 K (51%; +264 K), or 135 K (26%; +84 K) with graphite, against 66 K. Those figures count as 650 °C the 2 that didn't grow below that, and the 7 that didn't decompose (1 with graphite).", "Against the tabulated enthalpies of 26 whole reactions of 12 precursors (halides, carbonyls and RuO₄), for each molecule of precursor, the mean absolute error was 1.57 eV (47% of the mean size) in rev-vdW-DF2, 1.59 (47%) in r²SCAN+rVV10, 1.94 (57%) in optB88-vdW and 1.76 (52%) in RPBE. Every one was too far uphill in every method, so the methods' spread doesn't show this error. VASP repeated three of them in all but RPBE, and was a further 0.05 to 0.36 eV uphill (2% to 13% of the error). In rev-vdW-DF2, 93 differences between them of over 0.3 eV (5.1 on average) were 15% off, and 95% had the right sign. So rev-vdW-DF2 missed our pass mark (0.5 eV and 15%). For 3 that burn two precursors' ligands, the mean absolute error was 5.53 eV (8.9% of the mean size) in rev-vdW-DF2, 4.46 (7.1%) in r²SCAN+rVV10, 5.67 (9.1%) in optB88-vdW and 4.88 (7.8%) in RPBE. So rev-vdW-DF2 missed our pass mark (the same).", "Against 15 barriers of small molecules on Ru, Rh, Ir and NiAl, derived from measurements (three are those of functionals that match molecular beams, one of them RPBE), the mean absolute error was 0.41 eV (46% of the mean size) in rev-vdW-DF2, 0.50 (55%) in r²SCAN+rVV10, 0.35 (39%) in optB88-vdW and 0.16 (18%) in RPBE. On average rev-vdW-DF2 put the 7 from the gas 0.56 eV (77%) too low, the 5 splittings on the surface 0.29 eV (31%) too low and the 3 recombinations 0.28 eV (22%) too high. In rev-vdW-DF2, 29 differences between them of over 0.2 eV (0.87 on average) were 58% off, and 86% had the right sign. So rev-vdW-DF2 missed our pass mark (0.2 eV and 25%, with differences under 50% off and 85% right in sign). RPBE met it. Trends between faces are barely tested. No measured case had a halogen, a precursor or a large ligand, or was on Mo or a silicide.", "Against 9 binding energies of H, O and small molecules on Ru, Rh and Ir, derived from measurements, the mean absolute error was 0.33 eV (29% of the mean size) in rev-vdW-DF2, 0.49 (43%) in r²SCAN+rVV10, 0.33 (29%) in optB88-vdW and 0.29 (25%) in RPBE. In rev-vdW-DF2, all of them were too strong. RPBE's error is mostly that of NH₃ and two alkanes, which it binds too weakly or not at all. In rev-vdW-DF2, 7 differences between them of over 0.2 eV (0.61 on average) were 25% off, and 100% had the right sign. So rev-vdW-DF2 missed our pass mark (0.2 eV and 25%, with differences under 50% off and 85% right in sign). Trends between faces are barely tested. No measured case had a halogen, a precursor or a large ligand, or was on Mo or a compound."], "this_network": {"fragments": 71, "steps": {"with a saddle": 128, "with no saddle on their lowest proposed path": 3, "with an estimated top": 4, "dropped, since a fragment of theirs falls apart by itself": 2}, "layers": 11}, "how_steps_are_given": "Each functional's list is the reaction energy and the barrier (electronic, in eV), and log10 of the rate constant per second at 200, 300 and 400 °C. All are for the bare face, and count from reactants that lie apart, so crowding changes them. A rate is the constant times each reactant's coverage, and a landing's is for one site at its dose's pressure. The bonds and the prefactor are rev-vdW-DF2's, and the prefactor goes with the electronic barrier at 300 °C. The lists of fastest steps rank only scissions, chosen transfers and desorption, and not additions or most other reverse steps, which may be faster.", "cycle": {"simulation": "rev-vdW-DF2's at 325 °C", "outcome": "self-limited growth", "its last cycle's balance for each Co atom, to two figures, without traces but with side reactions, which an endless supply of gas can make huge": "Co(CH2CHCH2)(CO)3(g) + 2.1 H2O2(g) → Co(s) + 0.45 CH2CCH2(g) + 2.3 CO2(g) + 2.4 CO(g) + 3.5 H2(g) + 0.23 H2O(g)", "route": "One closed route along that cycle's net flows, for one unit of Co. Others run beside it, so its net reaction needn't be the balance.", "net": {"reaction": "Co(CH2CHCH2)(CO)3(g) + 3 H2O2(g) → Co(s) + 3 CO2(g) + 3 CO(g) + 11/2 H2(g)", "electronic energy, and free energy at 200, 300 and 400 °C with each gas at 1 bar, in eV": {"rev-vdW-DF2": [-5.17, -10.75, -11.66, -12.58], "r²SCAN+rVV10": [-5.13, -10.71, -11.63, -12.55], "optB88-vdW": [-5.41, -10.99, -11.91, -12.83], "RPBE": [-5.88, -11.47, -12.38, -13.3]}, "agreement": "The functionals agree on the sign at 300 °C, where they differ by up to 0.75 eV, or 6% of its mean size.", "by_other_methods": {"about": "Enthalpy at 298 K, partly from measurement. The gases and the solid's free atoms are in each method, in Gaussians, with rev-vdW-DF2's vibrations. The atoms condense by their elements' measured enthalpies of sublimation (CRC Handbook, 2000), and a compound forms from its elements in rev-vdW-DF2. It has no spin–orbit coupling, whose lowering of a heavy atom would put deposition further downhill. No rate or simulation uses it. Against the tabulated enthalpies of 12 reductions of gaseous halides and oxides by H₂, the mean absolute error was 0.46 eV (20% of the mean size) in ωB97M-V, 0.55 (23%) in ωB97M(2) and 0.35 (15%) in CCSD(T). So ωB97M-V missed our pass mark (0.5 eV and 15%). On the 26 reactions by which the slabs' methods were checked, the mean absolute error was 0.72 eV (21% of the mean size) in ωB97M-V, 0.85 (25%) in ωB97M(2) and 0.32 (9.4%) in CCSD(T). On the 3 that burn ligands, the mean absolute error was 1.68 eV (2.7% of the mean size) in ωB97M-V, 1.68 (2.7%) in ωB97M(2) and 0.32 (2.1%) in CCSD(T) (on the 1 that gave a value). No scored case had Rh or Ir. The double hybrid ωB97M(2) can break down on Ni and Co complexes: it gives 4.0 eV for Ni(CO)4 → Ni + 4 CO, over twice CCSD(T)'s 1.9. No scored case had Co.", "enthalpy_at_25_°C_eV": {"ωB97M-V": -8.36, "ωB97M(2)": -4.93}}}, "doses": [{"dose": "Co(CH2CHCH2)(CO)3", "sum": "Co(CH2CHCH2)(CO)3(g) → Co(s) + 3 CO(g) + 5/2 H2(g) + 3 C*", "steps": [{"step": "Co(CH2CHCH2)(CO)3(g) → Co(CH2CHCH2)(CO)3*", "rev-vdW-DF2": [-2.64, 0.0, 3.8, 3.7, 3.7], "r²SCAN+rVV10": [-2.75, 0.0, 3.8, 3.7, 3.7], "optB88-vdW": [-2.46, 0.0, 3.8, 3.7, 3.7], "RPBE": [-0.22, 0.0, 0.7, 0.2, -0.1]}, {"step": "Co(CH2CHCH2)(CO)3* → Co(CH2CCH2)(CO)3* + H*, with no saddle by assumption", "note": "Many starts of Co(CH2CHCH2)(CO)3* fell apart as they relaxed on the learned potential PET-MAD, so the simulation lets it split and rejoin with no saddle, beside any path that has one. DFT didn't test that.", "reaction_energy_eV": {"rev-vdW-DF2": -0.31, "r²SCAN+rVV10": -0.22, "optB88-vdW": -0.15, "RPBE": 0.38}}, {"step": "Co(CH2CCH2)(CO)3* → Co(CH2CCH2)(CO)2* + CO*", "rev-vdW-DF2": [-0.13, 0.15, 11.8, 12.1, 12.2], "r²SCAN+rVV10": [0.06, 0.27, 10.5, 11.0, 11.3], "optB88-vdW": [-0.14, 0.14, 11.9, 12.1, 12.3], "RPBE": [-0.45, 0.03, 13.0, 13.0, 13.1], "bonds_at_the_saddle": "Co–O 2.70 Å", "log10_prefactor": 13.3}, {"step": "Co(CH2CCH2)(CO)2* → Co(CH2CCH2)(CO)* + CO*", "rev-vdW-DF2": [-0.26, 0.07, 12.2, 12.4, 12.5], "r²SCAN+rVV10": [-0.28, 0.06, 12.4, 12.5, 12.6], "optB88-vdW": [-0.28, 0.02, 12.8, 12.8, 12.9], "RPBE": [-0.43, 0.0, 13.0, 13.1, 13.1], "bonds_at_the_saddle": "Co–O 2.44 Å", "log10_prefactor": 13.0}, {"step": "Co(CH2CCH2)(CO)* → Co(CH2CCH2)* + CO*", "rev-vdW-DF2": [0.33, 0.49, 8.0, 9.0, 9.6], "r²SCAN+rVV10": [0.0, 0.41, 8.9, 9.7, 10.2], "optB88-vdW": [0.33, 0.44, 8.6, 9.4, 10.0], "RPBE": [0.21, 0.33, 9.7, 10.3, 10.8], "bonds_at_the_saddle": "Co–C 2.96 Å", "log10_prefactor": 13.3}, {"step": "Co(CH2CCH2)* → Co* + CH2CCH2*", "rev-vdW-DF2": [0.24, 0.43, 8.1, 9.0, 9.6], "r²SCAN+rVV10": [0.58, 0.69, 5.4, 6.7, 7.7], "optB88-vdW": [0.18, 0.37, 8.8, 9.5, 10.0], "RPBE": [0.12, 0.34, 9.2, 9.8, 10.3], "bonds_at_the_saddle": "Co–C 2.80 Å", "log10_prefactor": 12.8}, {"step": "CH2CCH2* → CH2CCH* + H*", "rev-vdW-DF2": [-0.73, 0.24, 10.8, 11.1, 11.4], "r²SCAN+rVV10": [-0.8, 0.19, 11.4, 11.7, 11.8], "optB88-vdW": [-0.64, 0.33, 9.9, 10.4, 10.8], "RPBE": [-0.64, 0.29, 10.3, 10.7, 11.0], "bonds_at_the_saddle": "C–H 1.21 Å", "log10_prefactor": 13.3}, {"step": "CH2CCH* → CH2C* + CH*", "rev-vdW-DF2": [0.31, 1.04, 2.3, 4.2, 5.5], "r²SCAN+rVV10": [0.77, 1.34, -1.0, 1.5, 3.2], "optB88-vdW": [0.26, 1.03, 2.4, 4.3, 5.6], "RPBE": [0.36, 1.09, 1.7, 3.7, 5.1], "bonds_at_the_saddle": "C–C 1.85 Å", "log10_prefactor": 13.3}, {"step": "CH2C* → CHC* + H*", "rev-vdW-DF2": [-0.21, 0.66, 7.3, 8.3, 8.9], "r²SCAN+rVV10": [-0.42, 0.54, 8.5, 9.3, 9.8], "optB88-vdW": [-0.1, 0.79, 5.9, 7.1, 8.0], "RPBE": [-0.03, 0.85, 5.3, 6.6, 7.5], "bonds_at_the_saddle": "C–H 1.37 Å", "log10_prefactor": 14.0}, {"step": "CHC* → CH* + C*", "rev-vdW-DF2": [0.49, 1.36, -1.0, 1.4, 3.2], "r²SCAN+rVV10": [1.23, 1.84, -6.2, -2.9, -0.5], "optB88-vdW": [0.47, 1.36, -1.1, 1.3, 3.1], "RPBE": [0.66, 1.48, -2.4, 0.3, 2.2], "bonds_at_the_saddle": "C–C 1.91 Å", "log10_prefactor": 13.3}, {"step": "CO* → CO(g)", "times": "3", "rev-vdW-DF2": [1.79, 1.79, -2.8, 0.4, 2.6], "r²SCAN+rVV10": [1.69, 1.69, -1.8, 1.2, 3.3], "optB88-vdW": [1.71, 1.71, -2.0, 1.0, 3.2], "RPBE": [1.22, 1.22, 3.2, 5.3, 6.8], "log10_prefactor": 16.1}, {"step": "CH* → C* + H*", "times": "2", "rev-vdW-DF2": [0.28, 1.03, 3.3, 5.1, 6.3], "r²SCAN+rVV10": [0.4, 1.22, 1.3, 3.4, 4.9], "optB88-vdW": [0.33, 1.09, 2.7, 4.5, 5.9], "RPBE": [0.44, 1.2, 1.6, 3.6, 5.1], "bonds_at_the_saddle": "C–H 1.66 Å", "log10_prefactor": 14.2}, {"step": "2 H* → H2*, with no saddle by assumption", "times": "5/2", "note": "Many starts of H2* fell apart as they relaxed on the learned potential PET-MAD, so the simulation lets it split and rejoin with no saddle, beside any path that has one. DFT didn't test that.", "reaction_energy_eV": {"rev-vdW-DF2": 0.81, "r²SCAN+rVV10": 0.94, "optB88-vdW": 0.78, "RPBE": 0.78}}, {"step": "H2* → H2(g)", "times": "5/2", "rev-vdW-DF2": [0.29, 0.29, 11.6, 12.0, 12.3], "r²SCAN+rVV10": [0.34, 0.34, 11.0, 11.6, 11.9], "optB88-vdW": [0.22, 0.22, 12.4, 12.7, 12.9], "RPBE": [0.02, 0.02, 13.0, 13.1, 13.1], "log10_prefactor": 14.6}, {"step": "Co* → Co(s)", "reaction_energy_eV": {"rev-vdW-DF2": -1.03, "r²SCAN+rVV10": -0.95, "optB88-vdW": -0.98, "RPBE": -0.94}}]}, {"dose": "H2O2", "sum": "3 H2O2(g) + 3 C* → 3 CO2(g) + 3 H2(g)", "steps": [{"step": "H2O2(g) → H2O2*", "times": "3", "rev-vdW-DF2": [-0.57, 0.0, 5.1, 5.1, 5.1], "r²SCAN+rVV10": [-0.68, 0.0, 5.1, 5.1, 5.1], "optB88-vdW": [-0.6, 0.0, 5.1, 5.1, 5.1], "RPBE": [-0.05, 0.0, 2.9, 3.0, 3.1]}, {"step": "H2O2* → 2 OH*", "times": "3", "note": "Its top isn't a converged saddle, but is held where a learned potential's was.", "rev-vdW-DF2": [-4.02, 0.09, 12.9, 13.0, 13.1], "r²SCAN+rVV10": [-4.69, 0.17, 12.1, 12.4, 12.6], "optB88-vdW": [-4.03, 0.07, 13.0, 13.1, 13.1], "RPBE": [-3.54, 0.14, 12.4, 12.6, 12.8], "log10_prefactor": 13.8}, {"step": "OH* → H* + O*", "times": "6", "rev-vdW-DF2": [-0.31, 1.0, 4.2, 5.7, 6.8], "r²SCAN+rVV10": [-0.12, 1.14, 2.7, 4.5, 5.8], "optB88-vdW": [-0.29, 1.06, 3.6, 5.2, 6.4], "RPBE": [-0.24, 1.03, 3.9, 5.5, 6.6], "bonds_at_the_saddle": "O–H 1.31 Å", "log10_prefactor": 14.6}, {"step": "C* + O* → CO*", "times": "3", "rev-vdW-DF2": [-0.54, 1.74, -5.0, -1.8, 0.5], "r²SCAN+rVV10": [-0.79, 1.6, -3.5, -0.6, 1.5], "optB88-vdW": [-0.55, 1.76, -5.2, -1.9, 0.4], "RPBE": [-0.97, 1.66, -4.1, -1.0, 1.1], "bonds_at_the_saddle": "C–O 1.80 Å", "log10_prefactor": 13.5}, {"step": "CO* + O* → CO2*", "times": "3", "rev-vdW-DF2": [1.2, 1.43, -2.2, 0.5, 2.4], "r²SCAN+rVV10": [1.07, 1.16, 0.7, 2.8, 4.4], "optB88-vdW": [1.15, 1.41, -2.0, 0.6, 2.5], "RPBE": [0.49, 1.3, -0.8, 1.6, 3.3], "bonds_at_the_saddle": "O–C 1.59 Å", "log10_prefactor": 13.0}, {"step": "CO2* → CO2(g)", "times": "3", "rev-vdW-DF2": [12.5, 12.6, 12.7], "r²SCAN+rVV10": [0.23, 0.23, 11.7, 12.0, 12.1], "optB88-vdW": [0.21, 0.21, 11.9, 12.1, 12.3], "RPBE": [-0.07, 0.0, 13.0, 13.1, 13.1], "log10_prefactor": 14.0}, {"step": "2 H* → H2*, with no saddle by assumption", "times": "3", "values": "as above"}, {"step": "H2* → H2(g)", "times": "3", "values": "as above"}]}]}, "competing_reactions": {"fastest_steps_of_each_reactant_and_ligand": {"Co(CH2CHCH2)(CO)3*": [{"step": "Co(CH2CHCH2)(CO)3* → Co(CH2CCH2)(CO)3* + H*, with no saddle by assumption", "values": "as above"}, {"step": "Co(CH2CHCH2)(CO)3* → Co(CO)3* + CH2CHCH2*", "rev-vdW-DF2": [-0.56, 0.27, 10.9, 11.4, 11.7], "r²SCAN+rVV10": [-0.93, 0.14, 12.3, 12.5, 12.6], "optB88-vdW": [-0.45, 0.27, 11.0, 11.4, 11.7], "RPBE": [-0.43, 0.2, 11.7, 12.0, 12.2], "bonds_at_the_saddle": "Co–C 2.49 Å", "log10_prefactor": 13.7}, {"step": "Co(CH2CHCH2)(CO)3* → Co(CH2CHCH2)(CO)2* + CO*", "rev-vdW-DF2": [-0.52, 10.9, 11.2, 11.4], "r²SCAN+rVV10": [-0.36, 0.26, 9.8, 10.3, 10.6], "optB88-vdW": [-0.48, 0.13, 11.1, 11.4, 11.6], "RPBE": [-0.55, 0.13, 11.1, 11.3, 11.5], "bonds_at_the_saddle": "Co–O 2.21 Å", "log10_prefactor": 12.5}, {"step": "Co(CH2CHCH2)(CO)3* → Co(CH2CHCH2)(CO)3(g)", "rev-vdW-DF2": [2.64, 2.64, -9.7, -4.7, -1.2], "r²SCAN+rVV10": [2.75, 2.75, -10.8, -5.7, -2.0], "optB88-vdW": [2.46, 2.46, -7.7, -3.1, 0.1], "RPBE": [0.22, 0.22, 13.0, 13.1, 13.1], "log10_prefactor": 18.5}], "H2O2*": [{"step": "H2O2* → 2 OH*", "values": "as above"}, {"step": "H2O2* → H2O2(g)", "rev-vdW-DF2": [0.57, 0.57, 9.7, 10.6, 11.2], "r²SCAN+rVV10": [0.68, 0.68, 8.6, 9.7, 10.4], "optB88-vdW": [0.6, 0.6, 9.4, 10.3, 11.0], "RPBE": [0.05, 0.05, 13.0, 13.1, 13.1], "log10_prefactor": 15.6}, {"step": "H2O2* → OH* + H* + O*", "note": "Its top isn't a converged saddle, but is held where a learned potential's was. In DFT further bonds parted beyond its top. No minimum was found for OOH*, whose pieces stand for it.", "rev-vdW-DF2": [-4.33, 7.2, 8.2, 8.9], "r²SCAN+rVV10": [-4.82, 0.82, 6.0, 7.2, 8.1], "optB88-vdW": [-4.32, 0.76, 6.7, 7.8, 8.6], "RPBE": [-3.78, 0.8, 6.2, 7.4, 8.3], "log10_prefactor": 14.5}], "CH2CHCH2*": [{"step": "CH2CHCH2* → CH2CHCH* + H*", "rev-vdW-DF2": [0.0, 0.5, 9.0, 9.7, 10.2], "r²SCAN+rVV10": [0.09, 0.7, 6.8, 7.9, 8.7], "optB88-vdW": [0.04, 0.55, 8.4, 9.2, 9.8], "RPBE": [0.08, 0.61, 7.8, 8.7, 9.4], "bonds_at_the_saddle": "C–H 1.69 Å", "log10_prefactor": 14.1}, {"step": "CH2CHCH2* + O* → CH2CHCH* + OH*", "rev-vdW-DF2": [0.31, 1.13, 2.2, 4.1, 5.4], "r²SCAN+rVV10": [0.22, 1.03, 3.2, 4.9, 6.1], "optB88-vdW": [0.33, 1.19, 1.5, 3.5, 4.9], "RPBE": [0.32, 1.15, 1.9, 3.9, 5.2], "bonds_at_the_saddle": "C–H 1.46 Å, H–O 1.25 Å", "log10_prefactor": 14.0}], "CO*": [{"step": "CO* → CO(g)", "values": "as above"}, {"step": "CO* → C* + O*", "rev-vdW-DF2": [0.54, 2.28, -11.9, -7.7, -4.8], "r²SCAN+rVV10": [0.79, 2.39, -13.0, -8.7, -5.6], "optB88-vdW": [0.55, 2.31, -12.1, -7.9, -5.0], "RPBE": [0.97, 2.62, -15.5, -10.7, -7.3], "bonds_at_the_saddle": "C–O 1.80 Å", "log10_prefactor": 12.4}]}, "the_precursor_alone": {"about": "One dose and purge of the precursor on the clean face at 400 °C, in rev-vdW-DF2's simulation.", "gases_given_off_less_taken_up_per_nm2": {"CO(g)": 33, "H2(g)": 15, "Co(CH2CHCH2)(CO)3(g)": -11, "CH2CCH2(g)": 6.3, "C2H2(g)": 0.0054}, "left_on_each_nm2": {"C*": 14}, "one_of_its_routes": "Co(CH2CHCH2)(CO)3(g) → Co(s) + CH2CCH2(g) + 3 CO(g) + 1/2 H2(g)", "steps": [{"step": "Co(CH2CHCH2)(CO)3(g) → Co(CH2CHCH2)(CO)3*", "values": "as above"}, {"step": "Co(CH2CHCH2)(CO)3* → Co(CH2CCH2)(CO)3* + H*, with no saddle by assumption", "values": "as above"}, {"step": "Co(CH2CCH2)(CO)3* → Co(CH2CCH2)(CO)2* + CO*", "values": "as above"}, {"step": "Co(CH2CCH2)(CO)2* → Co(CH2CCH2)(CO)* + CO*", "values": "as above"}, {"step": "Co(CH2CCH2)(CO)* → Co(CH2CCH2)* + CO*", "values": "as above"}, {"step": "Co(CH2CCH2)* → Co* + CH2CCH2*", "values": "as above"}, {"step": "CH2CCH2* → CH2CCH2(g)", "rev-vdW-DF2": [1.8, 1.8, -1.7, 1.6, 3.9], "r²SCAN+rVV10": [1.82, 1.82, -1.9, 1.4, 3.8], "optB88-vdW": [1.66, 1.66, -0.2, 2.8, 4.9], "RPBE": [0.64, 0.64, 10.8, 11.9, 12.6], "log10_prefactor": 17.5}, {"step": "CO* → CO(g)", "times": "3", "values": "as above"}, {"step": "2 H* → H2*, with no saddle by assumption", "times": "1/2", "values": "as above"}, {"step": "H2* → H2(g)", "times": "1/2", "values": "as above"}, {"step": "Co* → Co(s)", "values": "as above"}]}, "by_thermodynamics": {"about": "Each reactant's most favourable overall reaction by itself or with the film, whatever its rate, among the calculated solids and this network's gases, by rev-vdW-DF2's free energy at 300 °C.", "Co(CH2CHCH2)(CO)3": {"reaction": "Co(CH2CHCH2)(CO)3(g) → Co(s) + 13/4 C(s) + 3/2 CO2(g) + 5/4 CH4(g)", "electronic energy, and free energy at 200, 300 and 400 °C with each gas at 1 bar, in eV": {"rev-vdW-DF2": [-2.87, -3.62, -3.77, -3.91], "r²SCAN+rVV10": [-3.17, -3.92, -4.06, -4.2], "optB88-vdW": [-2.8, -3.55, -3.69, -3.83], "RPBE": [-2.43, -3.18, -3.33, -3.47]}, "agreement": "The functionals agree on the sign at 300 °C, where they differ by up to 0.73 eV, or 20% of its mean size."}, "H2O2": {"reaction": "3/4 Co(s) + H2O2(g) → 1/4 Co3O4(s) + H2O(g)", "electronic energy, and free energy at 200, 300 and 400 °C with each gas at 1 bar, in eV": {"rev-vdW-DF2": [-3.06, -2.92, -2.89, -2.86], "r²SCAN+rVV10": [-3.66, -3.52, -3.49, -3.46], "optB88-vdW": [-3.24, -3.1, -3.07, -3.04], "RPBE": [-2.64, -2.51, -2.48, -2.44]}, "agreement": "The functionals agree on the sign at 300 °C, where they differ by up to 1.01 eV, or 34% of its mean size."}}, "decomposition_in_the_gas": {"method": "Single points in Gaussian bases in our DFT code, on PBE0-D3(BJ) structures, for the single steps that a search with the learned potential OrbMol-v2 found likeliest. Saddles have transition-state theory's rates, and bonds that break without one a ceiling, from rejoining at every collision. The rates are for 10 Pa of the vapour in 100 Pa of N2, and are forward ones alone, so less is lost where the products rejoin. Surfaces, chains and routes of several steps aren't counted, and can be far faster. Against 5 measured rates of silanes' and aluminium alkyls' eliminations at high pressure, the rates were off by a mean factor of 18.1 in ωB97M-V, 19.8 in PBE0-D3(BJ) and 86.0 in r²SCAN-D4. As free-energy barriers, in ωB97M-V, 8 differences between them of over 0.2 eV (0.68 on average) were 29% off, and 100% had the right sign. So ωB97M-V missed our pass mark (tenfold, with differences under 50% off and 85% right in sign). No transition metal's rate was checked, nor the slowing at low pressure. These rates aren't in the simulation.", "Co(CH2CHCH2)(CO)3": {"fastest_at_400_°C": "Co(CH2CHCH2)(CO)3 → Co(CH2CHCH2)(CO)2 + CO", "log10 of a ceiling on the calculated channels' forward rate per second at 200, 300 and 400 °C": {"ωB97M-V": [5.6, 6.3, 6.6], "PBE0-D3(BJ)": [4.8, 5.8, 6.3], "r²SCAN-D4": [3.1, 4.9, 5.8], "ωB97M(2)": [0.8, 3.6, 5.1], "CCSD(T)": [4.6, 5.7, 6.3]}}, "H2O2": {"fastest_at_400_°C": "H2O2 → 2 OH", "doubts": ["The total lacks H2O2 → H2 + O2, which has no rate but may be faster."], "log10 of a ceiling on the calculated channels' forward rate per second at 200, 300 and 400 °C": {"ωB97M-V": [-11.9, -8.1, -5.5], "PBE0-D3(BJ)": [-11.1, -7.5, -4.9], "r²SCAN-D4": [-10.5, -7.0, -4.5], "ωB97M(2)": [-12.1, -8.3, -5.6], "CCSD(T)": [-11.5, -7.8, -5.2]}}}}, "simulated_growth": {"about": "Simulated every 25 °C. Growth is the metal's atoms a nm² in the last cycle, and counts from 0.15. It's unlimited, as in chemical vapour deposition, if it's over 30 or if a dose of the precursor by itself still deposits over a quarter as much after 200 to 1,900 s of it, on the shared steps, which lack any traps or routes that this cycle's add. That deposit may then still be changing, by tenfold or more. What one reactant deposits otherwise is named at about that share, and etching is a net loss of the metal. Such rates assume an endless supply of gas. Self-limited growth needn't be saturated, since the cycle may clear the residues that stop a reactant by itself. A window is where growth is self-limited, the metal's share of the deposit is within 9 at.% of the film's, the precursor doesn't go on depositing with its residues, and no foreign solid is named. One is named only if it's favoured at the end of every dose (in unlimited growth, of the precursor's), among the elements and the incomplete set of compounds, nearly all binary, that were calculated. The face also has to hold over one atom a nm² of each of its foreign elements, even if only in whole ligands, so a solid may be favoured within a window too. Of several, the one that gains most for each of its atoms is named, though another may be more stable. Where the cycles swing, and no solid passes that test in all of them, one that passes it in over half of them is named. Wherever growth passed those tests as self-limited, up to five cycles were also run with the precursor's dose 100 times as long, and likewise with that of any co-reactant with Al or Zn. The precursor's part of a deposit is its metal, and that co-reactant's is all the rest. Unless that part was then under 4.5 atoms a nm², or under 7.5 times the usual growth, whole runs followed with the dose 10 and 100 times as long, and one that swings gives its mean. A rise from one length to the next is steep if each usual dose's length adds over 0.15 atoms a nm², and over a quarter of the usual growth. Growth doesn't count as self-limited where that part passes 45 atoms a nm² (80 for the precursor on a metal, with a co-reactant of Si or B, or with one of Al or Zn where the precursor alone deposits under 0.15) with or after a steep rise, even if it then levels off. Where the hundredfold dose gave under 45, but over 13.5 and over 22.5 times the usual growth, a dose 1,000 times as long was run too, which counts only if its own rise is steep. All those runs start from the clean face, which a longer dose can poison sooner, so a rise can be missed. The amounts are given up to 400 °C, and not for the further runs. All four functionals put every checked deposition from a halide, a carbonyl or RuO4 too far uphill, by about half of its enthalpy's mean size, so a lack of growth, or etching, may be false even where they agree.", "doubt": "With no Hubbard U, rev-vdW-DF2 forms CoO from its elements with a static energy of -1.58 eV, 32% less in size than r²SCAN+rVV10's -2.33, so it may miss an oxide. The precursor's carbon has no sink in the model's main runs, so any that stays shuts the face, and limits the growth by assumption. A lack of deposition by the precursor alone, or a window's upper end, is therefore no sign that it's stable. In the other limit, if its carbon can also become graphite with no barrier, which may be too easy, the precursor alone first goes on depositing at 100 °C in rev-vdW-DF2. Only bare C atoms and chains become graphite, so any other fragments can jam the face, and delay that by over 100 K. At 175 °C in rev-vdW-DF2 the cycles don't settle, but swing, and their mean is given. Such swings need the model's uniform layer, and may not be real. Near or below the simulated amounts of C*, DFT's layers rebuild the face or react, so their saturation is unsure, and a real face may go on reacting.", "rev-vdW-DF2": {"outcomes": {"50 to 175 °C": "no growth of Co, with solid C favoured", "200 to 225 °C": "self-limited growth, with solid C favoured", "250 to 650 °C": "self-limited growth"}, "°C": [100, 150, 200, 250, 300, 350, 400], "Co in a cycle": [0, 0, 0.28, 5.6, 6.5, 11, 11], "Co from the precursor alone, with no sink for its carbon": [0, 0, 0, 0, 0, 0, 0], "Co from the precursor alone, if its residues can form solids, and its carbon graphite, with no barrier": [0.38, 13, 200, 3300, 31000, 150000, 150000], "earlier_cycles_that_did_grow_where_the_last_doesn't,_if_ten_or_more": {"75 °C": 10}, "where_the_layer_swings_from_cycle_to_cycle_so_that_the_last_ones'_mean_is_given": "175 °C", "C left in broken ligands by its first dose": [7.3, 14, 14, 14, 14, 14, 14], "at_175_°C_where_the_cycles_give_no_growth": {"left_on_each_nm2": {"C*": 14, "O*": 9.6}}}, "r²SCAN+rVV10": {"outcomes": {"50 to 150 °C": "no growth of Co, with solid C favoured", "175 to 200 °C": "self-limited growth, with solid C favoured", "225 °C": "growth, with solid C favoured; the deposit rises steeply with a longer dose of Co(CH2CHCH2)(CO)3, to several layers; the precursor by itself deposits more if its residues can form Co3C (which is unstable to its elements at 300 °C, and so stands for an impure film)", "250 to 650 °C": "unlimited growth, with solid C favoured; the precursor by itself deposits more if its residues can form Co3C (which is unstable to its elements at 300 °C, and so stands for an impure film)"}, "°C": [100, 150, 200, 250, 300, 350, 400], "Co in a cycle": [0, 0.1, 1.4, 7.6, 17, 23, 27], "Co from the precursor alone, with no sink for its carbon": [0, 0.021, 0.24, 2.0, 8.5, 14, 17], "the same if its residues can form solids": [0, 0.022, 0.29, 2.8, 12, 23, 30], "Co from the precursor alone, if its residues can form solids, and its carbon graphite, with no barrier": [0, 0.32, 8.5, 110, 1400, 13000, 80000], "atoms a nm² in a cycle with longer doses of Co(CH2CHCH2)(CO)3": {"175 °C": {"times as long": [1, 10, 100], "Co": [0.5, 1.0, 5.8]}, "200 °C": {"times as long": [1, 10, 100], "Co": [1.4, 3.8, 26]}, "225 °C": {"times as long": [1, 10, 100], "Co": [3.5, 13, 99]}}, "C left in broken ligands by its first dose": [6.7, 10, 9.7, 9.7, 10, 10, 10], "at_150_°C_where_the_cycles_give_no_growth": {"left_on_each_nm2": {"O*": 7.1, "C2H2*": 2.6, "CHCHO*": 1.9, "H*": 0.4}, "most_limiting_step": "H2O2* → 2 OH*, in the dose and purge of H2O2. Its barrier on the bare face is 0.17 eV. Made ten times faster both ways, it raises the growth a few cycles later from 0.099 to 0.24, the most of 22 tried that pile up no residue. Over the last 20 of 200 more cycles the mean growth is 0.25 with that haste, and 0.095 without."}}, "optB88-vdW": {"outcomes": {"50 to 175 °C": "no growth of Co, with solid C favoured", "200 to 225 °C": "self-limited growth, with solid C favoured", "250 to 650 °C": "self-limited growth"}, "°C": [100, 150, 200, 250, 300, 350, 400], "Co in a cycle": [0, 0, 0.59, 5.8, 5.9, 6.5, 6.9], "Co from the precursor alone, with no sink for its carbon": [0, 0, 0, 0, 0, 0, 0], "Co from the precursor alone, if its residues can form solids, and its carbon graphite, with no barrier": [0.075, 11, 78, 1800, 26000, 160000, 150000], "C left in broken ligands by its first dose": [8.7, 15, 14, 14, 14, 14, 14], "at_175_°C_where_the_cycles_give_no_growth": {"left_on_each_nm2": {"C*": 14, "O*": 9.5}, "most_limiting_step": "C* + O* → CO*, in the dose and purge of H2O2. Its barrier on the bare face is 1.76 eV. Made ten times faster both ways, it raises the growth a few cycles later from 0.11 to 0.36, the most of 28 tried that pile up no residue. Over the last 20 of 200 more cycles the mean growth is 0.36 with that haste, and 0.11 without."}}, "RPBE": {"outcomes": {"50 to 225 °C": "no growth of Co, with solid C favoured", "250 to 275 °C": "self-limited growth, with solid C favoured", "300 to 650 °C": "self-limited growth"}, "°C": [100, 150, 200, 250, 300, 350, 400], "Co in a cycle": [0.0054, 0.0065, 0.041, 0.28, 1.1, 1.6, 1.8], "Co from the precursor alone, with no sink for its carbon": [0.0054, 0.0064, 0.0079, 0.011, 0.014, 0.019, 0.027], "Co from the precursor alone, if its residues can form solids, and its carbon graphite, with no barrier": [0.0078, 5.1, 5.6, 4.4, 3.6, 3.1], "C left in broken ligands by its first dose": [3.1, 3.5, 3.3, 3.3, 3.3, 3.2, 3.1], "at_225_°C_where_the_cycles_give_no_growth": {"left_on_each_nm2": {"O*": 5.1, "C2*": 0.93, "CHC*": 0.93, "C*": 0.91}, "most_limiting_step": "H2O2* → 2 OH*, in the dose and purge of H2O2. Its barrier on the bare face is 0.14 eV. Made ten times faster both ways, it raises the growth a few cycles later from 0.11 to 0.27, the most of 33 tried that pile up no residue. Over the last 20 of 200 more cycles the mean growth is 0.28 with that haste, and 0.11 without."}}, "rev-vdW-DF2, if every adsorbate crowds every other": {"50 to 250 °C": "no growth of Co, with solid C favoured", "275 to 300 °C": "self-limited growth, with solid C favoured", "325 °C": "self-limited growth", "350 to 450 °C": "no growth of Co, with solid Co3O4 favoured", "475 to 650 °C": "no growth of Co, with solid Co3O4 favoured; the precursor by itself deposits more if its residues can form Co3C (which is unstable to its elements at 300 °C, and so stands for an impure film)"}}, "one_simulated_cycle": {"about": "Cycle 3 of rev-vdW-DF2's simulation at 325 °C, on each nm². Only the largest amounts are given.", "doses": [{"dose": "Co(CH2CHCH2)(CO)3", "gases_given_off_less_taken_up": {"CO(g)": 20, "H2(g)": 14, "Co(CH2CHCH2)(CO)3(g)": -8.6, "CO2(g)": 5.9, "CH2CCH2(g)": 3.9, "H2O(g)": 0.029, "C2H2(g)": 0.017}, "left_after_its_purge": {"C*": 14, "O*": 4.7}}, {"dose": "H2O2", "gases_given_off_less_taken_up": {"H2O2(g)": -18, "H2(g)": 16, "CO2(g)": 14, "H2O(g)": 1.9, "CO(g)": 0.21}, "left_after_its_purge": {"O*": 11}}]}, "simulated_window_up_to_400_°C": {"rev-vdW-DF2": "250 to 400 °C", "r²SCAN+rVV10": "none", "optB88-vdW": "250 to 400 °C", "RPBE": "300 to 400 °C", "agreement": "The functionals disagree on whether there is one.", "rev-vdW-DF2, if every adsorbate crowds every other": "325 °C", "what the precursor's own deposition leaves of each window if its carbon can also become graphite with no barrier": {"rev-vdW-DF2": "none", "optB88-vdW": "none", "RPBE": "none"}, "caveat": "Within rev-vdW-DF2's window, a long dose of the precursor by itself favours solid C. It might go on decomposing on that solid, which the model can't show, so a real window may end far lower.", "solids_within_a_cycle": "At 325 °C rev-vdW-DF2 favours solid C after Co(CH2CHCH2)(CO)3, by 1.07 eV an atom; and Co3O4 after H2O2, by 0.18 eV an atom. The model keeps such atoms on top, for another dose to remove, so a real film may be less pure, or that solid.", "self-limited growth, without the window's other conditions": {"rev-vdW-DF2": "200 to 400 °C", "r²SCAN+rVV10": "175 to 200 °C", "optB88-vdW": "200 to 400 °C", "RPBE": "250 to 400 °C"}}}